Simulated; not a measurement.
{"formula": "Ca2MnSnCl8", "space_group": "P2/m", "property": "refractive index and optical absorption", "method": {"name": "r²SCAN+U+rVV10 by independent particles, moved to HSE06's gap, without excitons, local fields, phonons or spin–orbit coupling", "program": "dft", "known_error": "We have no test on magnets, and in our tests on 54 other crystals with direct gaps over 1.2 eV, it missed the refractive index measured below the gap by 3% on average."}, "notes": ["In a magnet one shift for all transitions is crude, and those within an ion's own shell, which colour many such crystals, are missing.", "Spin–orbit coupling, which is left out, narrows the band gap by an estimated 0.07 eV, and may move the onsets by as much.", "The onsets share the error of HSE06's gap. We have no test on such salts of divalent manganese, and in our tests on ten ionic halides without moments, to which it gave 4 to 6 eV, HSE06 was 1.1 to 2.6 eV narrower than the measured band gap.", "The remaining notes are on the crystal's structure and ground state.", "In our tests on five chlorides and bromides, the gap in r²SCAN with a U was up to 1.5 eV too narrow.", "r²SCAN+U+rVV10 can choose the wrong magnetic order, or give one to a crystal that really has none."], "structure": {"cell": {"a": 6.098, "b": 8.199, "c": 6.391, "beta": 90.14}, "sites": [["Ca", "2i", 0, 0.2407, 0], ["Mn", "1g", 0.5, 0, 0.5], ["Sn", "1h", 0.5, 0.5, 0.5], ["Cl", "2m", 0.25, 0, 0.8277], ["Cl", "2n", 0.2351, 0.5, 0.8561], ["Cl", "4o", 0.2656, 0.2259, 0.3453]], "relaxed_in": "r²SCAN+U+rVV10 (U = 1.7 eV on Mn)", "starting_structure": "a calculated one from the Alexandria database"}, "values": {"refractive_index_at_long_wavelengths": 1.85, "electronic_permittivity": 3.43, "refractive_index_at_589_nm": 1.9, "refractive_index_at_589_nm_by_polarisation": {"at 39° from a": 1.87, "at 38° from c": 1.9, "along b": 1.94}, "birefringence_at_long_wavelengths": 0.067, "birefringence_at_589_nm": 0.074, "abbe_number": 24, "onset_of_direct_absorption_at_1_per_μm_eV": 4.41, "onset_above_band_gap_eV": 0.26, "onset_of_direct_absorption_at_10_per_μm_eV": 4.58, "direct_absorption_at_589_nm_per_μm": 0, "efficiency_of_an_ideal_solar_cell_0.5_μm_thick_by_direct_absorption_percent": 0.0}, "ground_state": {"method": "r²SCAN+U+rVV10", "program": "dft", "energy_above_hull_meV_per_atom": 36, "magnetic_order": "antiferromagnetic"}, "notes_on_the_results": {"notes": ["Every transition is moved up by 0.63 eV, which makes the least direct gap 4.19 eV, as in HSE06. The band gap in HSE06 is 4.15 eV, and without phonons nothing is absorbed between the two.", "The transition across r²SCAN+U+rVV10's least direct gap is forbidden or nearly so: its Kane energy 2|p|²/m is under 0.01 eV. The first transition at that point whose mean Kane energy is 1 eV or more lies 0.49 eV higher.", "Some polarisation reaches 1 per μm at 4.38 eV, and at 4.68 eV all of them do, a spread of 0.30 eV. The first polarisation lies at 21° from a and the last along b, 90° apart.", "Up to 11 eV, the mean ε₂, smoothed by 0.1 eV, has peaks of 3.4 at 5.0 eV and 4.4 at 7.7 eV."]}, "run_times": {"this_property": ["HSE06 single point with band energies (24 atoms, 12 k-points, bands at 5 k-points, spin-polarised): 36 s on 16 vCPUs (AMD EPYC).", "r²SCAN+U+rVV10 single point with independent-particle optics (24 atoms, 54 k-points, 250 bands, k·p interpolation between the k-points, spin-polarised): 2.7 min on 16 vCPUs (Intel Xeon).", "r²SCAN+U+rVV10 single point with independent-particle optics (24 atoms, 54 k-points, 1 k-point for the optics, 87 empty bands, spin-polarised): 61 s on 16 vCPUs (Intel Xeon).", "Together these used 69 vCPU-minutes."]}}